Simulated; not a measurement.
{"formula": "C20H16Br2CuN8O8", "space_group": "P-1", "property": "magnetic ground state among collinear orders", "method": {"name": "r²SCAN+rVV10", "program": "dft", "known_error": "On insulators without a U in our tests, it told rightly whether a magnet has a net moment or is an antiferromagnet in 124 of 135, missed measured ordered moments by 0.4 μB on average, and gave an order to 9 of 22 that really have none. Its competing phases and elements may have used any of our builds. Put on one zero, their energies agreed within 0.13 meV per atom in nine of ten, but about one magnetic run in fifty ended in another state."}, "notes": ["The moments are spins alone, and a site's is that within a sphere whose radius is about 0.4 of its atom's shortest bond.", "A label such as N1 counts that element's sites, in the structure's order.", "Without a U, the gap in r²SCAN+rVV10 of a compound with moments on an open d shell can be several times too narrow."], "caution": "Some of these results are doubtful; see the notes after them.", "structure": {"cell": {"a": 7.076, "b": 8.328, "c": 9.736, "alpha": 81.77, "beta": 82.57, "gamma": 88.56}, "sites": [["Cu", "1a", 0, 0, 0], ["C", "2i", 0.001, 0.3635, 0.708], ["C", "2i", 0.0833, 0.6542, 0.4044], ["C", "2i", 0.121, 0.0679, 0.2965], ["C", "2i", 0.178, 0.2661, 0.7429], ["C", "2i", 0.2661, 0.586, 0.4411], ["C", "2i", 0.2779, 0.0204, 0.3616], ["C", "2i", 0.291, 0.7724, 0.8463], ["C", "2i", 0.3013, 0.9273, 0.1613], ["C", "2i", 0.3462, 0.8477, 0.0404], ["C", "2i", 0.4609, 0.7034, 0.8778], ["O", "2i", 0.1987, 0.2382, 0.8705], ["O", "2i", 0.2838, 0.2185, 0.6434], ["O", "2i", 0.3071, 0.6272, 0.5599], ["O", "2i", 0.3735, 0.5031, 0.3695], ["N", "2i", 0.1367, 0.0098, 0.171], ["N", "2i", 0.2205, 0.8623, 0.9481], ["N", "2i", 0.3908, 0.9313, 0.2744], ["N", "2i", 0.4932, 0.7528, 0.0009], ["H", "2i", 0.0104, 0.7333, 0.4736], ["H", "2i", 0.0008, 0.139, 0.3329], ["H", "2i", 0.2191, 0.76, 0.7579], ["H", "2i", 0.3174, 0.0459, 0.4596], ["H", "2i", 0.4334, 0.5768, 0.5815], ["H", "2i", 0.3852, 0.2628, 0.9487], ["H", "2i", 0.4405, 0.3729, 0.1775], ["H", "2i", 0.5205, 0.8756, 0.2959], ["Br", "2i", 0.0877, 0.4989, 0.1608]], "relaxed_in": "r²SCAN+rVV10", "starting_structure": "a measured one from the Crystallography Open Database"}, "values": {"magnetic_order": "ferromagnetic", "kind_of_order_is_decided_in_this_method": false, "net_moment_μB_per_formula_unit": 1.0, "magnetisation_T": 0.021, "site_moments_μB": {"Cu": 0.68, "N1": 0.05, "N2": 0.05}}, "ground_state": {"method": "r²SCAN+rVV10", "program": "dft", "energy_above_hull_meV_per_atom": 239}, "notes_on_the_results": {"notes": ["Its volume ends 6% smaller than in the measured structure from which it began. The calculation leaves out thermal and zero-point expansion.", "The magnetic order is undecided, since the lowest states are too close to rank with confidence. One of them has opposed spins and no net moment, and the values are for another. The spins lie 7.1 Å or more apart and hardly couple, so they would be paramagnetic at all but the lowest temperatures.", "This is the lowest state found from nine collinear starts. With the full k-points, and relaxed only where that promised a gain, the best other state, in which the share of Cu–Cu pairs that are opposed is all at 7.08 Å, all at 8.33 Å and none at 9.74 Å, lies within 0.1 meV per Cu of it."]}}